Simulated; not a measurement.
{"series": "Permittivity and gap: perovskite CaZrO₃, as a (hkl) film at +2% biaxial strain", "what_changes": "the film's plane", "about": "These values are gathered from the members' own records, and the series may have further members that aren't given here. A pair of members is compared in the methods that have both. The methods disagree on it if two put it in opposite orders, each by more than any stated margin, and it's otherwise too close to tell if one is within that margin. Signs are counted likewise. A percentage is null where the mean size is within the margin. Agreement between methods doesn't show that they're right.", "quantities": [{"quantity": "1000 over the static permittivity normal to the film", "methods_and_checks": ["DFT in VASP at 0 K, in small ordered cells, from structures that the learned potential PET-MAD proposed. Each functional has its own relaxations. A ferroelectric cell's permittivity is that of one frozen domain. So a dopant or strain that makes it more polar can lower it here, and yet raise it at room temperature, by bringing the Curie point nearer. No such permittivity has a check against measurements. Of the checks against measurements that bear on such cells, r²SCAN+rVV10 passed 2 and missed 1, as the members' records say."], "members": [{"member": "(001)", "r²SCAN+rVV10": 37.7, "PBEsol": 35.2, "LDA": 39.1}, {"member": "(110)", "r²SCAN+rVV10": 33.5, "PBEsol": 30.8, "LDA": 34.5}, {"member": "(111)", "r²SCAN+rVV10": 24.4, "PBEsol": 21.1, "LDA": 23.4}], "agreement": {"margin": 0.5, "all methods": {"on_each_member's_sign": {"agree": 3, "disagree": 0}, "on_each_pair's_order": {"agree": 3, "disagree": 0}}, "PBEsol against r²SCAN+rVV10": {"on_each_member's_sign": {"agree": 3, "disagree": 0}, "on_each_pair's_order": {"agree": 3, "disagree": 0}, "mean_difference": -2.83, "mean_absolute_difference_as_percent_of_the_mean_size": 8.9, "mean_absolute_difference_in_changes_between_members_as_percent_of_their_mean_size": 6.0}, "LDA against r²SCAN+rVV10": {"on_each_member's_sign": {"agree": 3, "disagree": 0}, "on_each_pair's_order": {"agree": 3, "disagree": 0}, "mean_difference": 0.467, "mean_absolute_difference_as_percent_of_the_mean_size": 3.6, "mean_absolute_difference_in_changes_between_members_as_percent_of_their_mean_size": 18.0}}}, {"quantity": "1000 over the mean static permittivity", "methods_and_checks": ["DFT in VASP at 0 K, in small ordered cells, from structures that the learned potential PET-MAD proposed. Each functional has its own relaxations. A ferroelectric cell's permittivity is that of one frozen domain. So a dopant or strain that makes it more polar can lower it here, and yet raise it at room temperature, by bringing the Curie point nearer. No such permittivity has a check against measurements. Of the checks against measurements that bear on such cells, r²SCAN+rVV10 passed 2 and missed 1, as the members' records say."], "members": [{"member": "(001)", "r²SCAN+rVV10": 17.8, "PBEsol": 14.5, "LDA": 17.1}, {"member": "(110)", "r²SCAN+rVV10": 21.7, "PBEsol": 18.6, "LDA": 21.9}, {"member": "(111)", "r²SCAN+rVV10": 23.6, "PBEsol": 21.0, "LDA": 23.8}], "agreement": {"margin": 0.4, "all methods": {"on_each_member's_sign": {"agree": 3, "disagree": 0}, "on_each_pair's_order": {"agree": 3, "disagree": 0}}, "PBEsol against r²SCAN+rVV10": {"on_each_member's_sign": {"agree": 3, "disagree": 0}, "on_each_pair's_order": {"agree": 3, "disagree": 0}, "mean_difference": -3.0, "mean_absolute_difference_as_percent_of_the_mean_size": 14.3, "mean_absolute_difference_in_changes_between_members_as_percent_of_their_mean_size": 12.1}, "LDA against r²SCAN+rVV10": {"on_each_member's_sign": {"agree": 3, "disagree": 0}, "on_each_pair's_order": {"agree": 3, "disagree": 0}, "mean_difference": -0.1, "mean_absolute_difference_as_percent_of_the_mean_size": 1.7, "mean_absolute_difference_in_changes_between_members_as_percent_of_their_mean_size": 15.5}}}, {"quantity": "the permittivity between fields of ±1 MV/cm normal to the film", "methods_and_checks": ["DFT in VASP at 0 K, in small ordered cells, from structures that the learned potential PET-MAD proposed. Each functional has its own relaxations. For such cells it has no check against measurements."], "members": [{"member": "(001)", "r²SCAN+rVV10": 26.6, "PBEsol": 28.4, "LDA": 25.5}, {"member": "(110)", "r²SCAN+rVV10": 29.9, "PBEsol": 32.5, "LDA": 29.3}, {"member": "(111)", "r²SCAN+rVV10": 40.7, "PBEsol": 47.0, "LDA": 42.5}], "agreement": {"margin": 1.2, "all methods": {"on_each_member's_sign": {"agree": 3, "disagree": 0}, "on_each_pair's_order": {"agree": 3, "disagree": 0}}, "PBEsol against r²SCAN+rVV10": {"on_each_member's_sign": {"agree": 3, "disagree": 0}, "on_each_pair's_order": {"agree": 3, "disagree": 0}, "mean_difference": 3.57, "mean_absolute_difference_as_percent_of_the_mean_size": 11.0, "mean_absolute_difference_in_changes_between_members_as_percent_of_their_mean_size": 31.9}, "LDA against r²SCAN+rVV10": {"on_each_member's_sign": {"agree": 3, "disagree": 0}, "on_each_pair's_order": {"agree": 3, "disagree": 0}, "mean_difference": 0.0333, "mean_absolute_difference_as_percent_of_the_mean_size": 3.6, "mean_absolute_difference_in_changes_between_members_as_percent_of_their_mean_size": 20.6}}}, {"quantity": "the gap, in eV", "methods_and_checks": ["DFT in VASP at 0 K, in small ordered cells, from structures that the learned potential PET-MAD proposed. Each functional has its own relaxations, but for the hybrids and any G₀W₀, which are on the r²SCAN+rVV10 structures. Of the checks against measurements that bear on such cells, HSE06 passed 1 and missed none, as the members' records say."], "members": [{"member": "(001)", "r²SCAN+rVV10": 4.53, "PBEsol": 3.97, "LDA": 4.01, "HSE06": 5.63, "dielectric-dependent hybrid": 6.03}, {"member": "(110)", "r²SCAN+rVV10": 4.62, "PBEsol": 4.07, "LDA": 4.1, "HSE06": 5.72, "dielectric-dependent hybrid": 6.12}, {"member": "(111)", "r²SCAN+rVV10": 4.53, "PBEsol": 3.98, "LDA": 4.01, "HSE06": 5.63, "dielectric-dependent hybrid": 6.03}], "agreement": {"margin": 0.02, "all methods": {"on_each_member's_sign": {"agree": 3, "disagree": 0}, "on_each_pair's_order": {"agree": 2, "disagree": 0, "too_close_to_tell": 1}}, "PBEsol against r²SCAN+rVV10": {"on_each_member's_sign": {"agree": 3, "disagree": 0}, "on_each_pair's_order": {"agree": 2, "disagree": 0, "too_close_to_tell": 1}, "mean_difference": -0.553, "mean_absolute_difference_as_percent_of_the_mean_size": 12.1, "mean_absolute_difference_in_changes_between_members_as_percent_of_their_mean_size": 11.1}, "LDA against r²SCAN+rVV10": {"on_each_member's_sign": {"agree": 3, "disagree": 0}, "on_each_pair's_order": {"agree": 2, "disagree": 0, "too_close_to_tell": 1}, "mean_difference": -0.52, "mean_absolute_difference_as_percent_of_the_mean_size": 11.4, "mean_absolute_difference_in_changes_between_members_as_percent_of_their_mean_size": 0.0}, "HSE06 against r²SCAN+rVV10": {"on_each_member's_sign": {"agree": 3, "disagree": 0}, "on_each_pair's_order": {"agree": 2, "disagree": 0, "too_close_to_tell": 1}, "mean_difference": 1.1, "mean_absolute_difference_as_percent_of_the_mean_size": 24.1, "mean_absolute_difference_in_changes_between_members_as_percent_of_their_mean_size": 0.0}, "dielectric-dependent hybrid against r²SCAN+rVV10": {"on_each_member's_sign": {"agree": 3, "disagree": 0}, "on_each_pair's_order": {"agree": 2, "disagree": 0, "too_close_to_tell": 1}, "mean_difference": 1.5, "mean_absolute_difference_as_percent_of_the_mean_size": 32.9, "mean_absolute_difference_in_changes_between_members_as_percent_of_their_mean_size": 0.0}}}]}